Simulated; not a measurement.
{"formula": "Ag2HgSnSe4", "space_group": "Pmn2_1", "property": "point defect", "of": {"defect": "Li on Hg's site"}, "method": {"name": "r²SCAN+rVV10 supercell at one k-point, searched from several starting structures in PBEsol, corrected for its size, and set against HSE06's band edges, with the energies of the states that are stable or nearly so from a larger supercell of 96 atoms", "program": "VASP 6.6.1, with our DFT code for the band edges and the permittivity, and pydefect 0.10.1 for the correction", "known_error": "Twenty-four acceptors' levels were 0.26 eV from measured ones on average, and mostly too deep; formation energies were 0.5 eV off for Schottky and Frenkel pairs, nearly all in halides, and a like calculation of neutral oxygen vacancies was 0.8 eV off; those tests had no larger supercell and no host whose gap r²SCAN closes."}, "notes": ["Charges from +1 to −1 were calculated, in a supercell of 48 atoms whose images lie 10.3 Å apart. There, at one mean-value k-point, away from Γ, VASP relaxed 15 defect structures with PBEsol, and then, with r²SCAN+rVV10, the best at each charge that the defect held. A relaxation stops, often at its first step in the second functional, once it is predicted to gain under 4 meV more in the first or 8 meV in the second, and that gain is counted. One that runs out of steps may have up to 50 meV left. The size correction (after Kumagai and Oba) uses a static permittivity taken as 12.4 to 16.6 by axis. In our DFT code's perturbation theory with r²SCAN a polar vibration is too near zero in frequency to fix the permittivity, and that vibration is taken as real and very soft. That functional gives this crystal next to no gap, so the permittivity is a rough one, from a coarse k-mesh that avoids the points of high symmetry.", "The remaining notes are on the crystal's structure and ground state.", "r²SCAN+rVV10 puts Cu's and Ag's filled d levels too high, so such a compound's gap is typically 0.6 to 1.1 eV too narrow, and can close."], "caution": "Some of these results are doubtful; see the notes after them.", "structure": {"cell": {"a": 8.386, "b": 7.45, "c": 7.073}, "sites": [["Ag", "4b", 0.2438, 0.1794, 0], ["Hg", "2a", 0, 0.3518, 0.4695], ["Sn", "2a", 0, 0.6678, 0.9791], ["Se", "2a", 0, 0.3489, 0.8529], ["Se", "2a", 0, 0.6828, 0.3408], ["Se", "4b", 0.2554, 0.1562, 0.3665]], "relaxed_in": "r²SCAN+rVV10", "starting_structure": "a measured one from the Crystallography Open Database"}, "values": {"host_band_gap_eV": 0.43, "stable_charges": [0, -1], "further_charges_may_be_stable": true, "transition_levels": [{"charges": "0/-1", "above_valence_band_eV": null, "below_conduction_band_eV": null}], "formation_energy_with_fermi_level_at_valence_band_top_eV": {"+1": 1.03, "0": null, "-1": 0.52}, "formation_energy_with_fermi_level_in_mid_gap_eV": 0.3, "growth_for_these_energies": {"favours_the_defect": "most", "chemical_potentials_from_elements_at_0_K_eV": {"Li": -2.2, "Hg": -0.46}, "in_equilibrium_with": ["the phases into which the crystal would decompose, in its place", "solid HgSe from the Materials Project", "solid SnSe₂ from the Materials Project", "solid Ag₈SnSe₆ from the Materials Project", "solid AgSe₂ (structure by analogy)", "solid Li₂HgSnSe₄ from Alexandria"]}}, "ground_state": {"method": "r²SCAN+rVV10", "program": "our DFT code", "energy_above_hull_meV_per_atom": 14, "magnetic_order": "none"}, "notes_on_the_results": {"notes": ["Aligned by the mean electrostatic potential, HSE06's valence-band top lies 0.30 eV below r²SCAN+rVV10's, and its conduction-band bottom 0.09 eV above r²SCAN+rVV10's, whose gap is 0.04 eV with the supercell's settings. Since its bands meet or nearly do, r²SCAN+rVV10's edges needn't be the same states as HSE06's, so whatever rests on them is rough. Spin–orbit coupling is left out, and may narrow that gap by up to a few tenths of an eV. Unless it is said below, a deep level stays put while those edges move, so its depth changes by that edge's shift.", "With r²SCAN+rVV10, VASP also relaxed the states that are stable or nearly so in a larger supercell, of 96 atoms whose images lie 13.3 Å apart, and corrected them likewise. That changed their energies by −0.05 eV at −1. The results include those changes, while the structures and any other state's energy are the first cell's. Counting from the valence-band top, the first cell alone gave (0/−1) not settled.", "The level (0/−1) isn't settled: at a charge of 0, no state was found that holds its hole, but with a calculated band mass of 5.7 free-electron masses that would be bound too tightly for a hydrogen-like model. It isn't known whether the defect can turn positive.", "At a charge of −1, it has 4 Se at 2.52 to 2.63 Å, where Hg had 4 Se at 2.63 to 2.71 Å.", "At a charge of +1 it or the atoms near it can rearrange, but the best such structure that was found misses being stable by 0.67 eV where it comes nearest: it has 4 Se at 2.44 to 2.66 Å, where Hg had 4 Se at 2.63 to 2.71 Å, and lies 0.8 Å off the site, and 2 Se atoms have moved 1.0 to 1.1 Å towards the defect's site, and two Se have formed a bond of 2.40 Å.", "These energies put the crystal 14 meV per atom above its competing phases of other formulas, which is within the functional's error, so it is taken as level with them, which narrows the chemical potentials' range or fixes them.", "These further numbers aren't settled. With a calculated band mass of 5.7 free-electron masses, a hydrogen-like model would bind the hole at a charge of 0 by roughly 0.36 eV, though it doesn't hold for so tight an orbit.", "These numbers aren't settled, and are only for information. With the Fermi level at the valence-band top, the formation energy came out at 0.36 eV or less at a charge of 0. A bound isn't a run's energy, but that of the next charge with a weakly bound carrier added.", "With so narrow a gap in r²SCAN the bands are far from parabolic, so the band mass is rough, and so is a shallow level's depth. Only the nearest neighbours are listed, so longer bonds may be left out."]}, "run_times": {"this_property": ["Our DFT code, r²SCAN single point, 2 runs (16 atoms): 23 s (24 k-points) and 72 s (200 k-points) on 4 vCPUs (Intel Xeon).", "Our DFT code, r²SCAN single point with band energies (16 atoms, 120 k-points, bands at 127 k-points): 4 s on one H100 GPU.", "Our DFT code, r²SCAN single point with band energies, 2 runs (16 atoms, 120 k-points): 14 s (bands at 20 k-points) and 31 s (bands at 18 k-points) on 16 vCPUs.", "Our DFT code, r²SCAN single point with band energies (16 atoms, 54 k-points, bands at 4 k-points): 40 s on 4 vCPUs (Intel Xeon).", "Our DFT code, HSE06 single point with band energies, 2 runs (16 atoms, 36 k-points): 3.4 min (bands at 4 k-points) and 12 min (bands at 3 k-points) on 16 vCPUs (AMD EPYC).", "Our DFT code, HSE06 single point (16 atoms, 36 k-points): 9.7 min on 16 vCPUs (Intel Xeon).", "Our DFT code, r²SCAN DFPT permittivity and Born charges with their ground state (16 atoms, 3×3×3 k-mesh): 6.3 min on 16 vCPUs (AMD EPYC).", "Our DFT code, r²SCAN DFPT Γ-point phonons with their ground state (16 atoms, 3×3×3 k-mesh): 76 min on 16 vCPUs (AMD EPYC).", "pydefect, finite-size charge corrections, 15 runs: 2 to 3 s each on 4 vCPUs (AMD EPYC), summing to 32 s.", "Its runs, timed or not, include those on the perfect crystal, and any on an element, but not those behind its hull of competing phases."]}}